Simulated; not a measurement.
{"title": "A matched pair for the selective deposition of Ru: Ru(chd)(CO)₃, with hexyne as the inhibitor, on Ru(0001) and on SiOCH", "precursor": "Ru(chd)(CO)₃ [tricarbonyl(1,3-cyclohexadiene)ruthenium]", "inhibitor": "hexyne [3-hexyne]", "co-reactant": "H₂ [hydrogen]", "series": ["Selective deposition: each precursor, after hexyne [3-hexyne], on two surfaces. The first is bare Ru(0001), and the second is methylated amorphous SiO₂ (a model of SiOCH), with 2.8 Si–CH₃ and 1.4 OH per nm²", "Selective deposition: Ru(chd)(CO)₃ [tricarbonyl(1,3-cyclohexadiene)ruthenium], after each inhibitor, on two surfaces. The first is bare Ru(0001), and the second is methylated amorphous SiO₂ (a model of SiOCH), with 2.8 Si–CH₃ and 1.4 OH per nm²"], "method": "Plane-wave PAW DFT, on periodic slabs. Learned potentials quenched any glass and proposed the poses and paths, and r²SCAN+rVV10 refined the lowest, so it gives the structures, bond lengths and charges. The other functionals' energies are single points on those structures, with hybrids only where the slab has a gap. A lower pose or path may exist, and only a few sorts of first reaction were searched. On a layer those were up to three sorts at what is left of the surface, and one attack on the inhibitor.", "known_errors": "Such calculations failed our test of whether they predict a measured selectivity. A kinetic rule, which we fixed beforehand, turned their energies into a call of growth on one surface, on the other, or with no selectivity. It was right for 22 of 50 published cases (44%), where always saying “no selectivity” is right for 25. Of the 25 selective cases it got 6 and had 3 backwards, and it called 9 of the other 25 selective. Where all the functionals agreed it was right for 19 of 38. On 24 further cases it got 11, as does that same guess. This tests the slabs, the energies and that rule together, and says nothing of any one energy's accuracy. The simpler comparisons of rates that are given here weren't tested themselves, and neither they nor the methods' agreement should be read as a forecast of whether or where a film grows. Each surface is one small, ideal patch, which is taken to stay as it is. A rate is that of the most reactive site that was found, however scarce, so a face with few such sites can seem as reactive as one with many. Steps, grain boundaries, dirt, later reactions, the precursor's decomposition in the gas and the growth of nuclei are left out, so a ratio of first steps' rates isn't a film's selectivity. This method's transition states missed our check against measurements: r²SCAN+rVV10 put 18 of 19, mostly of small molecules on silicon and metals, lower against the gas than experiments do, and was off by 0.38 eV on average (76% of their mean size, or 3.7 decades in a rate at 250 °C), and rev-vdW-DF2 by 0.30 eV (59%). A second check judged r²SCAN+rVV10's mean errors by pass marks that we fixed beforehand. Its measurements are mostly of small molecules, and its desorptions mostly of weakly bound ones, near 200 K. The 55 free-energy barriers to desorption from metals were 22% off, mostly too high, which passes, but is no better than guessing one value for all (rev-vdW-DF2 was 30% off, mostly too low, and misses). Without Au and Ag r²SCAN+rVV10's error is 32%, which would miss. The 31 on bare oxides and graphite were 18% off, which passes (rev-vdW-DF2 was 29% off, and misses). The 20 prefactors of desorption were 1.5 decades off, mostly too high, which only just passes, but is no better than guessing one value for all. The 16 free-energy barriers to a first reaction on metals were 26% off, mostly too low, which misses (rev-vdW-DF2 was 26% off, mostly too low, and misses). The 14 free-energy barriers to a layer's decomposition on metals were 51% off, mostly too high, which misses, and is no better than guessing one value for all (rev-vdW-DF2 was 50% off, and misses). The worst was four times too high, in a perfect layer that left its fragments no free site, and 3 more layers gave no value. The 10 chances that a precursor reacts at a collision were 4.2 decades off, too high in 8, which misses, and is no better than guessing one value for all (rev-vdW-DF2 was 4.0 decades off, too high in 8, and misses). About half of those references are our estimates from the dose that saturates a face, whereas the calculation is for its best site. The 12 chances that H₂ or CH₄ reacts at a collision with a metal were 1.6 decades off, too high in 12, which passes (rev-vdW-DF2 was 1.0 decades off, too high in 10, and passes). The 43 full layers' densities were 27% off, which misses. On metals the outcome was right for 42 of 43 molecules that react on heating, and 18 of 27 that leave whole, which misses. Another 5 of its slowest cases hadn't ended. No rate was checked for a precursor of Mo, Ru or Hf, on a native oxide, or for any precursor on a layer. The SiOCH slab may not be in its lowest form. ", "definitions": "Energies are electronic ones, in eV, with no zero-point term. A binding energy, a top and a reaction energy count from the surface and the molecule apart, and are negative where they lie lower. A reaction's top is its highest saddle, or what stands in for one, and its products may lie higher still. Its barrier is that top above the whole molecule's bound state, as it's given. No barrier was searched between that state and the gas or a path's start, so the desorption barrier is taken as the binding's size. A reaction's values are those of the site where its path was followed, and its product may lie lower at another. A table of the fastest reaction's rates takes each method's own fastest at each temperature. But on a layer each reaction's way in from the gas was followed too, and gives the top where it's the harder step. A layer's loss counts from the intact layer, with any co-reactant apart. It's that of one of the better-held molecules, so a weaker one may go sooner, and the last ones later. A method that has no value for it is given r²SCAN+rVV10's in the fates. Those and the uptakes are a freshly dosed layer's, before any co-reactant. A star marks what is bound to the surface, and ·H a molecule or ligand that has taken up a hydrogen.", "rates": {"about": "Rates are by transition-state theory, from each named method's energies on r²SCAN+rVV10's structures, with a value for each temperature. The spread is the range of the methods' logarithms. rev-vdW-DF2 and optB88-vdW are close kin, so their agreement shows little. Gases are ideal, with their translation, rigid rotation, symmetry number and spin. Calculated vibrations are r²SCAN+rVV10's harmonic ones, of the whole molecule and of the surface's light atoms that it engages. A small imaginary one counts as real, and any under 50 cm⁻¹ is raised to that. Estimated vibrations come from a rule of ours, which turns a gas's rigid motions into soft vibrations and is fitted to calculated ones, so their prefactors are only typical ones. On 919 calculated states, most of them outside that fit, it misses the free energy's thermal part by 12% on average (about 13-fold in a rate at 280 °C), and by far more with bulky ligands, so it's shifted to match a like calculated state where there is one. For a bulky precursor that is bonded or reacting on an insulator's layer, that shift instead comes from fits of ours to how tightly its structure is held, made on about 4,000 calculated states. With each face left out in turn, they miss those states' thermal part by 5% on average (about threefold in a rate at 250 °C). They're less sure in the most crowded states, and at a top that is no saddle. On a conductor's layer the same fits are used, and are less sure, since they were made on insulators. They're corrected there by half of their mean miss on the clean face, for that precursor or else for others. Every site is taken to cover 0.2 nm², to match the calculated one, to ignore its neighbours and to trap each molecule that strikes it while it's empty. Desorption follows from that by detailed balance. “At once” marks a constant over kT/h, about 10¹³ s⁻¹, where this theory fails and no spread is given. A reaction's rate is how fast an unreacted site is converted for good, if that were its only reaction. A product can fall back until its by-product leaves, or until a further step uses it up, which is assumed to take a second. Only the time that a site spends unreacted is counted, so a rate can exceed that step's. A layer's group that leaves as a molecule counts as lost only once it's in the gas. An H atom that splits off an arriving molecule on a metal is assumed not to return. The rate includes the wait for a molecule, so it can't exceed the collisions, and methods that all reach that limit may still differ on the barrier. Tunnelling, other conformers and a weakly bound molecule's free gliding are left out, so the spread isn't the whole error. These are single steps on an ideal face, and not rates of growth.", "celsius": [150, 250, 350], "pressures_Pa": {"precursor": 10, "inhibitor": 100, "co-reactant": 100}}, "surfaces": {"Ru(0001)": {"is": "bare Ru(0001)", "work_function_eV": {"r²SCAN+rVV10": 5.15}}, "SiOCH": {"is": "methylated amorphous SiO₂ (a model of SiOCH), with 2.8 Si–CH₃ and 1.4 OH per nm²", "note": "This is one patch of 1.5 nm² of one glass, whose sites differ from each other and from other patches'. It has strained small rings, and hollows about 5 Å deep. Its methyls are all on top, where a real low-k film also has them inside, and often pores.", "slab's_band_edges_from_the_vacuum_eV": {"r²SCAN+rVV10": {"highest_filled": -7.73, "lowest_empty": -1.43}, "HSE06-D3(BJ)": {"highest_filled": -8.57, "lowest_empty": -1.24}}}}, "precursor_on_the_clean_surfaces": {"Ru(0001)": {"cell": "1.01 nm², 64 atoms before the gas, 3×3 k-points and 540 eV", "whole_molecule": {"shortest_distances_Å": {"its C to the face's Ru": 2.13, "its O to the face's Ru": 2.13, "its Ru to the face's Ru": 2.76}, "its_most_stretched_bond": "C–O, by 9%", "bader_charge_of_the_bound_molecule_e": -1.49, "binding_energy_eV": {"r²SCAN+rVV10": -4.23, "rev-vdW-DF2": -3.58, "optB88-vdW": -3.28, "spread": "0.95 eV (22%)"}, "vibrations": "calculated", "desorption": {"log10_prefactor_per_second_at_250_C": 20.9, "log10_rate_constant_per_second": {"r²SCAN+rVV10": [-29.4, -19.8, -13.3], "rev-vdW-DF2": [-21.7, -13.5, -8.0], "optB88-vdW": [-18.2, -10.7, -5.6], "spread": [11.2, 9.1, 7.7]}}}, "fastest_reaction_by_r²SCAN+rVV10_at_250_C": {"equation": "Ru(chd)(CO)₃ → Ru(chd)(CO)₂* + CO*", "doubts": ["Some of these results are doubtful; see the notes after them."], "sort": "scission of its Ru–CO bond", "lengths_at_its_top_Å": {"Ru–C, parting": 2.95}, "bader_charge_of_the_gas's_atoms_at_its_end_e": -1.12, "reaction_energy_eV": {"r²SCAN+rVV10": -4.79, "rev-vdW-DF2": -4.15, "optB88-vdW": -3.99, "spread": "0.80 eV (17%)"}, "vibrations": "calculated", "log10_prefactor_per_second_at_250_C": 13.0, "notes_on_the_results": {"doubts": ["Its reaction energy is that of a lower form of the product, to which no way was calculated."]}}, "other_reactions": [{"equation": "Ru(chd)(CO)₃ → C₉H₇O₃Ru* + H*, by C–H scission", "doubts": ["Some of these results are doubtful; see the notes after them."], "r²SCAN+rVV10": {"reaction_energy_eV": -3.67}, "notes_on_the_results": {"doubts": ["Another proposed path, which might be lower, came to nothing in DFT."]}}]}, "SiOCH": {"cell": "1.45 nm², 109 atoms before the gas, 1×1 k-points and 540 eV", "whole_molecule": {"shortest_distances_Å": {"its O to the face's H": 2.04}, "bader_charge_of_the_bound_molecule_e": 0.01, "binding_energy_eV": {"r²SCAN+rVV10": -0.68, "rev-vdW-DF2": -0.6, "optB88-vdW": -0.85, "HSE06-D3(BJ)": -0.74, "ωB97M-V": -0.7, "spread": "0.25 eV (37%)"}, "vibrations": "calculated", "desorption": {"log10_prefactor_per_second_at_250_C": 18.3, "log10_rate_constant_per_second": {"r²SCAN+rVV10": [11.5, 12.8, "at once"], "rev-vdW-DF2": [12.5, "at once", "at once"], "optB88-vdW": [9.5, 11.2, 12.3], "HSE06-D3(BJ)": [10.8, 12.2, "at once"], "ωB97M-V": [11.3, 12.7, "at once"], "spread": [3.0, null, null]}}}, "fastest_reaction_by_r²SCAN+rVV10_at_250_C": {"equation": "Ru(chd)(CO)₃ → Ru(chd)(CO)₂* + CO", "sort": "loss of its CO to the gas", "lengths_at_its_top_Å": {"Ru–C, parting": 2.53, "Ru–O, forming": 2.67}, "reaction_energy_with_the_by_product_in_the_gas_eV": {"r²SCAN+rVV10": 1.0, "rev-vdW-DF2": 1.07, "optB88-vdW": 0.81, "HSE06-D3(BJ)": 0.91, "ωB97M-V": 0.68, "spread": "0.39 eV (39%)"}, "desorption_barrier_of_the_by_product_eV": {"r²SCAN+rVV10": 0.33, "rev-vdW-DF2": 0.33, "optB88-vdW": 0.4, "HSE06-D3(BJ)": 0.37, "ωB97M-V": 0.32, "spread": "0.08 eV (24%)"}, "vibrations": "calculated and estimated", "log10_prefactor_per_second_at_250_C": 12.9}, "other_reactions": [{"equation": "O–H* + Ru(chd)(CO)₃ → O–Ru(CO)₃(chd·H)*", "r²SCAN+rVV10": {"reaction_energy_eV": -0.48}, "notes_on_the_results": {"doubts": ["At 250 °C its product mostly falls back."]}}]}}, "inhibitor_on_the_clean_surfaces": {"Ru(0001)": {"cell": "1.01 nm², 64 atoms before the gas, 3×3 k-points and 510 eV", "whole_molecule": {"shortest_distances_Å": {"its C to the face's Ru": 2.1}, "its_most_stretched_bond": "C–C, by 18%", "bader_charge_of_the_bound_molecule_e": -0.62, "binding_energy_eV": {"r²SCAN+rVV10": -3.57, "rev-vdW-DF2": -3.21, "optB88-vdW": -3.04, "spread": "0.53 eV (15%)"}, "vibrations": "calculated", "desorption": {"log10_prefactor_per_second_at_250_C": 18.8, "log10_rate_constant_per_second": {"r²SCAN+rVV10": [-23.7, -15.5, -10.0], "rev-vdW-DF2": [-19.3, -12.0, -7.1], "optB88-vdW": [-17.3, -10.4, -5.7], "spread": [6.4, 5.1, 4.3]}}}, "fastest_reaction_by_r²SCAN+rVV10_at_250_C": {"equation": "hexyne → C₆H₉* + H*, by C–H scission", "doubts": ["Some of these results are doubtful; see the notes after them."], "sort": "scission of one of its C–H bonds", "lengths_at_its_top_Å": {"C–H, parting": 1.59}, "bader_charge_of_the_gas's_atoms_at_its_end_e": -0.98, "reaction_energy_eV": {"r²SCAN+rVV10": -3.83, "rev-vdW-DF2": -3.44, "optB88-vdW": -3.21, "spread": "0.62 eV (16%)"}, "vibrations": "calculated", "log10_prefactor_per_second_at_250_C": 13.2, "notes_on_the_results": {"doubts": ["By r²SCAN+rVV10 at 250 °C its H could return within a second, so its rate holds only if that H is carried off.", "Its reaction energy is that of a lower form of the product, to which no way was calculated."]}}}}, "inhibitor_layers": {"Ru(0001)": {"form": "a layer of C₆H₉ from hexyne, held by C–Ru bonds (hexyne → C₆H₉* + ½ H₂)", "molecules_in_the_cell": 5, "molecules_per_nm2": 3.2, "height_Å": 4.8, "bonds_to_the_face": {"C–Ru": {"for_each_molecule": 6.4, "mean_Å": 2.18}}, "share_of_the_face_hidden_from_above": 0.94, "widest_opening_from_above_Å": 0.9, "widest_opening_with_one_missing_Å": 1.8, "energy_of_adding_the_first_eV": {"r²SCAN+rVV10": -3.16, "rev-vdW-DF2": -2.88, "optB88-vdW": -2.71, "spread": "0.45 eV (14%)"}, "loss_by_H₂": {"equation": "C₆H₉* + H₂ → hexyne + H*", "doubts": ["Some of these results are doubtful; see the notes after them."], "note": "Its top isn't given, as no sound one was located.", "reaction_energy_with_the_by_product_in_the_gas_eV": {"r²SCAN+rVV10": 1.73, "rev-vdW-DF2": 1.53, "optB88-vdW": 1.47, "spread": "0.26 eV (15%)"}, "vibrations": "calculated", "log10_rate_per_molecule_per_second": {"r²SCAN+rVV10": [-13.5, -7.6, -4.6], "rev-vdW-DF2": [-9.5, -5.5, -3.0], "optB88-vdW": [-8.5, -4.9, -2.5], "spread": [5.0, 2.7, 2.1]}, "notes_on_the_results": {"doubts": ["One of its bonds parts where no saddle was located, so its saddle is that of another stage.", "The layer is crowded, in that its weakest molecule gains 1.7 eV less than a lone one in r²SCAN+rVV10. Any one molecule's loss can relieve that, so a fast loss may only thin the layer."]}}}, "SiOCH": {"no_layer": "No layer was built, since by r²SCAN+rVV10 the whole molecule leaves within a second even at 100 °C, and no reaction that was found would leave a lasting product within an hour at 1 kPa and up to 400 °C."}}, "precursor_on_a_full_layer": {"Ru(0001)": {"cell": "1.57 nm², with 175 atoms in the slab and its layer, 2×2 k-points and a cutoff of 540 eV", "not_searched": ["No attack on the inhibitor was searched, since none of the usual sorts suits it and this precursor."], "whole_molecule": {"shortest_distances_Å": {"its H to an inhibitor's H": 2.28}, "height_of_its_Ru_above_the_undisturbed_layer's_highest_heavy_atom_Å": 2.6, "bader_charge_of_the_bound_molecule_e": -0.02, "binding_energy_eV": {"r²SCAN+rVV10": -0.53, "rev-vdW-DF2": -0.41, "optB88-vdW": -0.6, "spread": "0.19 eV (36%)"}, "vibrations": "estimated", "desorption": {"log10_rate_constant_per_second": {"r²SCAN+rVV10": ["at once", "at once", "at once"], "rev-vdW-DF2": ["at once", "at once", "at once"], "optB88-vdW": [12.2, "at once", "at once"]}}}, "other_reactions": [{"equation": "Ru(chd)(CO)₃ → C₉H₇O₃Ru* + H*, by C–H scission", "doubts": ["Some of these results are doubtful; see the notes after them."], "r²SCAN+rVV10": {"reaction_energy_eV": 0.43}, "notes_on_the_results": {"doubts": ["Its saddle wasn't followed down to the reactants and the products.", "Its product has a RuC₉H₇O₃ with no bond to the face or the layer. Whether that would stay wasn't calculated.", "The search moved inhibitors by up to 2.4 Å across the face, and the energies include that. No barrier to those moves was calculated, so the layer may block more than this shows."]}}]}}, "precursor_on_a_layer_with_one_molecule_missing": {"Ru(0001)": {"cell": "1.57 nm², with 160 atoms in the slab and its layer, 2×2 k-points and a cutoff of 540 eV", "not_searched": ["No attack on the inhibitor was searched, since none of the usual sorts suits it and this precursor."], "whole_molecule": {"shortest_distances_Å": {"its H to an inhibitor's H": 2.01}, "height_of_its_Ru_above_the_undisturbed_layer's_highest_heavy_atom_Å": 2.7, "bader_charge_of_the_bound_molecule_e": -0.01, "binding_energy_eV": {"r²SCAN+rVV10": -0.6, "rev-vdW-DF2": -0.49, "optB88-vdW": -0.71, "spread": "0.22 eV (37%)"}, "vibrations": "estimated", "desorption": {"log10_rate_constant_per_second": {"r²SCAN+rVV10": [12.3, "at once", "at once"], "rev-vdW-DF2": ["at once", "at once", "at once"], "optB88-vdW": [10.9, 12.3, "at once"]}}}, "other_reactions": [{"equation": "Ru(chd)(CO)₃ → C₉H₇O₃Ru* + H*, by C–H scission", "doubts": ["Some of these results are doubtful; see the notes after them."], "notes_on_the_results": {"doubts": ["Its product has a RuC₉H₇O₃ with no bond to the face or the layer. Whether that would stay wasn't calculated."]}}]}}, "comparison": {"about": "These are calculated steps on ideal slabs, and no forecast of whether or where a film grows, even where the methods agree. A rule that we built on such steps called 22 of 50 published cases of selective deposition rightly (44%), where always saying “no selectivity” gets 25. What follows comes from the same states as the rates above. The precursor's uptake is how often an empty site gains it for at least a second. Where the bound molecule stays that long, every collision is assumed to count, less any that a calculated saddle before that state turns back. Otherwise it's the collisions times the chance of its likeliest reaction that leaves its central atom there. It has a range where a product can fall back or carry that atom off, or where the whole molecule, if it ignored its neighbours, would fill most sites but leaves within a second, as the further step that uses that state up takes a second or no time. Where r²SCAN+rVV10 has a by-product leave within that second, its calculated exit is the further step, and gives no range. By our own criterion the inhibitor stays where a lone molecule takes the layer's form within 100 s at 100 Pa, and then can't return to the gas within a second. A form that loses an H to a metal, or an acidic one to a bare metallic nitride's N or a metal's adsorbed O (whose hop to the metal is assumed), stays instead unless it's over 0.2 eV uphill in free energy, with that H adsorbed or gone as H₂ at 0.1 Pa, and always where we lack the H's energy. The layer is then taken to be complete, unless heat removes one of its molecules, or takes one over the top of a scission on a metal (other than a β hydrogen's), within a second, which may only thin it, and the precursor then has no rate. Nor has it where a form that wouldn't last crosses such a top, or loses one of two fragments other than H, sooner than it returns to the gas. Otherwise, where no form stays the surface is taken to be clean, though a few molecules may still break there, and where only another form does, whose layer wasn't calculated, the precursor has no rate. A layer is full by our own cut-off on what a further molecule gains, and a missing molecule's site is as it was before the inhibitor came. Further bonds, cross-links and reactions of a molecule's leftover ligands are left out, and only a few sorts of loss were searched. A form that has given off a by-product is assumed not to return, though on a hydroxylated oxide it might, by taking a neighbouring OH's proton.", "the_inhibitor's_fate": {"Ru(0001)": {"note": "These leave out its decomposition, which has no calculated rate.", "r²SCAN+rVV10": ["stays unless it decomposes", "stays unless it decomposes", "stays unless it decomposes"], "rev-vdW-DF2": ["stays unless it decomposes", "stays unless it decomposes", "stays unless it decomposes"], "optB88-vdW": ["stays unless it decomposes", "stays unless it decomposes", "stays unless it decomposes"]}, "SiOCH": {"r²SCAN+rVV10": ["reacts too slowly to stay", "reacts too slowly to stay", "reacts too slowly to stay"], "rev-vdW-DF2": ["reacts too slowly to stay", "reacts too slowly to stay", "reacts too slowly to stay"], "optB88-vdW": ["reacts too slowly to stay", "reacts too slowly to stay", "reacts too slowly to stay"], "HSE06-D3(BJ)": ["reacts too slowly to stay", "reacts too slowly to stay", "reacts too slowly to stay"], "ωB97M-V": ["reacts too slowly to stay", "reacts too slowly to stay", "reacts too slowly to stay"]}}, "log10_of_the_precursor's_uptake_on_Ru(0001)_over_that_on_SiOCH": {"without the inhibitor": {"r²SCAN+rVV10": ["14.6 to 15.6", "13.1 to 15.1", "12.0 to 13.5"], "rev-vdW-DF2": ["15.1 to 17.6", "13.5 to 15.3", "12.4 to 13.7"], "optB88-vdW": ["11.7 to 13.3", "10.7 to 12.6", "10.0 to 11.4"], "spread": [4.3, 2.8]}}, "at_250_C": {"the inhibitor": "By r²SCAN+rVV10, on Ru(0001) the inhibitor stays unless it decomposes, and on SiOCH it reacts too slowly to stay. On Ru(0001) one more molecule would still lower the free energy, by about 0.1 eV, so a real layer may be denser, and may block better. On Ru(0001) no rate is given for the layer's loss by heat. The film's own surface is like Ru(0001), so in this model further doses of the inhibitor would fare on the film as they do there.", "without the inhibitor": "By r²SCAN+rVV10, on Ru(0001) the precursor binds by 4.2 eV and stays, and is assumed to be taken up at every collision, which is an upper limit, as any barrier on its way in is left out. On SiOCH the precursor is taken up by reacting (Ru(chd)(CO)₃ → Ru(chd)(CO)₂* + CO), at under 10^-10 s⁻¹, or at about 10^-9 s⁻¹ if the product of another path (O–H* + Ru(chd)(CO)₃ → O–Ru(CO)₃(chd·H)*), which can fall back, is used up at once. Its calculated uptake is at least tenfold faster on Ru(0001) by all 3 methods."}}}